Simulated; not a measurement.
{"formula": "YTiGe", "space_group": "P4/nmm", "property": "orbital make-up of the electronic states", "method": {"name": "r²SCAN, with Löwdin's projections of the states", "program": "our DFT code", "known_error": "In our tests on 61 crystals, our DFT code and VASP agreed within 0.05 eV on a centre and 1 point on a share nine times in ten, but another choice of orbitals often changes a share by 10 to 60% of itself, and typically moves a centre by 0.1 eV, or by 0.3 for an early metal's d and 0.7 for a metal's p."}, "notes": ["Our DFT code projects the states on free atoms' orbitals, made orthogonal by Löwdin's method, and our own script averages over energy, so counts and shares are approximate.", "A shell's centre is the mean energy of the middle 80% of its filled states, over all its element's atoms, and its marks are the means around their 10% and 90% points. Its count includes its share of the bonds, so a formally empty shell has one too.", "Energies are from the Fermi level, and states are counted down to −17 eV. A shell may have gaps between its marks, so its centre is a mean and needn't be a level. Weight in a distant band can pull a mark far out, and the centre too.", "Densities of states are of both spins, and are converged to about 5%, except beside narrow peaks and in dips. Those at the Fermi level are averaged over about 0.1 eV, so beside a steep edge they take in its tail.", "The rest of the states lies in shells that aren't named, such as most elements' outer s, or in no orbital, as between the atoms. Most metals' empty p shells aren't projected on, so their neighbours' counts and shares take in part of that weight.", "The d shell of Y is wide enough to take in part of the neighbours' states, so its weight in the filled states and at the Fermi level can be too high.", "The remaining notes are on the crystal's structure and ground state.", "r²SCAN can give a metal moments that are too large, or that the real one lacks, and can choose the wrong order."], "values": {"filled_shells": {"Y 4d": {"electrons_per_atom": 2.1, "centre_eV": -1.78, "lower_mark_eV": -6.2, "upper_mark_eV": -0.3}, "Ti 3d": {"electrons_per_atom": 2.9, "centre_eV": -1.33, "lower_mark_eV": -3.6, "upper_mark_eV": -0.4}, "Ge 4s": {"electrons_per_atom": 1.4, "centre_eV": -8.6, "lower_mark_eV": -9.2, "upper_mark_eV": -7.1}, "Ge 4p": {"electrons_per_atom": 3.3, "centre_eV": -2.4, "lower_mark_eV": -3.9, "upper_mark_eV": -1.1}}, "states_at_the_fermi_level_per_eV_per_atom": 0.37, "mean_states_per_eV_per_atom_in_ranges_from_the_fermi_level": {"−1.5 to 0 eV": 0.76, "−0.3 to 0 eV": 0.39, "0 to 0.3 eV": 0.43, "0 to 1.5 eV": 0.69}, "shares_at_the_fermi_level_percent": {"Y 4d": 44, "Ti 3d": 41, "Ge 4p": 8, "the rest": 6}, "states_at_the_fermi_level_per_eV_per_atom_of_its_element": {"Y 4d": 0.49, "Ti 3d": 0.45, "Ge 4s": 0.004, "Ge 4p": 0.09}}, "structure": {"origin_choice": 2, "cell": {"a": 4.044, "c": 7.738}, "sites": [["Y", "2c", 0.25, 0.25, 0.3481], ["Ti", "2a", 0.75, 0.25, 0], ["Ge", "2c", 0.25, 0.25, 0.7593]], "relaxed_in": "r²SCAN", "starting_structure": "a measured one from the Crystallography Open Database"}, "ground_state": {"method": "r²SCAN", "program": "our DFT code", "energy_above_hull_meV_per_atom": 0, "magnetic_order": "ferromagnetic"}, "notes_on_the_results": {"notes": ["Within 1.5 eV of the Fermi level the density of states, per eV and atom and averaged over about 0.1 eV, is highest (1.84) at −0.65 eV. It stays above half of that from −0.88 to −0.43 eV. Within 1.5 eV of the Fermi level it is lowest (0.32) at −1.25 eV."]}, "run_times": {"this_property": ["Our DFT code, r²SCAN single point with density of states (6 atoms, 405 k-points, 2,304-point k-mesh for the density of states, spin-polarised): 17 s on 16 vCPUs (AMD EPYC)."]}}